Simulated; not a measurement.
{"formula": "C19H10O3", "space_group": "P-1", "property": "spin–orbit splittings at the band edges", "method": {"name": "r²SCAN with spin–orbit coupling", "program": "dft", "known_error": "In our tests on 11 semiconductors with no atom heavier than tellurium, r²SCAN's split-off energies were typically 5% under the measured ones (in Carrier and Wei, arXiv:cond-mat/0403409), while its gaps are usually too narrow, and its spin splittings have had only one test against measurement (Sakano et al., arXiv:1205.3005)."}, "notes": ["The bands, and so the gap, were made self-consistent with spin–orbit coupling, with no atom moved.", "The crystal has an inversion, which with time reversal keeps every level twofold, so no band's spins are split.", "Coordinates of k are in the reciprocal axes of the conventional cell."], "caution": "The crystal's structure or ground state is in some doubt; see the notes after the results.", "values": {"r²SCAN_gap_without_the_coupling_eV": 1.96, "r²SCAN_gap_with_the_coupling_eV": 1.96, "valence_top_at": "zone-boundary point k = (0, 0.5, −0.5)", "conduction_bottom_at": "zone-boundary point k = (0, 0.5, 0)", "valence_spin_splitting_meV": 0, "valence_spin_splitting_coefficient_α_eV_Å": 0, "conduction_spin_splitting_meV": 0, "conduction_spin_splitting_coefficient_α_eV_Å": 0}, "structure": {"cell": {"a": 6.684, "b": 8.496, "c": 11.21, "alpha": 106.51, "beta": 91.68, "gamma": 100.21}, "sites": [["C", "2i", 0.1039, 0.4626, 0.3333], ["C", "2i", 0.1248, 0.5067, 0.2266], ["C", "2i", 0.1753, 0.6855, 0.2639], ["C", "2i", 0.1842, 0.7352, 0.3932], ["C", "2i", 0.1964, 0.7689, 0.0683], ["C", "2i", 0.2088, 0.8084, 0.1994], ["C", "2i", 0.2289, 0.8928, 0.0102], ["C", "2i", 0.2287, 0.9031, 0.4693], ["C", "2i", 0.2415, 0.9536, 0.6055], ["C", "2i", 0.2549, 0.9798, 0.2718], ["C", "2i", 0.2622, 0.0221, 0.4047], ["C", "2i", 0.2793, 0.0616, 0.0824], ["C", "2i", 0.2847, 0.1347, 0.6637], ["C", "2i", 0.293, 0.1043, 0.2104], ["C", "2i", 0.2973, 0.2014, 0.7935], ["C", "2i", 0.3125, 0.245, 0.5911], ["C", "2i", 0.3357, 0.3721, 0.8484], ["C", "2i", 0.3497, 0.4178, 0.645], ["C", "2i", 0.3608, 0.48, 0.7737], ["H", "2i", 0.0544, 0.345, 0.3522], ["H", "2i", 0.1036, 0.421, 0.1334], ["H", "2i", 0.1607, 0.6382, 0.0135], ["H", "2i", 0.2173, 0.8609, 0.9089], ["H", "2i", 0.2749, 0.1132, 0.8473], ["H", "2i", 0.309, 0.1594, 0.0372], ["H", "2i", 0.3334, 0.2342, 0.2655], ["H", "2i", 0.3448, 0.4228, 0.9493], ["H", "2i", 0.3646, 0.5003, 0.5863], ["H", "2i", 0.3868, 0.6144, 0.8162], ["O", "2i", 0.1409, 0.6002, 0.4362], ["O", "2i", 0.2185, 0.8533, 0.667], ["O", "2i", 0.3034, 0.1888, 0.4643]], "relaxed_in": "r²SCAN+rVV10", "starting_structure": "a measured one from the Crystallography Open Database"}, "ground_state": {"method": "r²SCAN+rVV10", "program": "dft", "energy_above_hull_meV_per_atom": 233, "magnetic_order": "none"}, "notes_on_the_results": {"notes": ["Without the coupling, neither edge is a threefold level that lies clear of the other bands, so no split-off energy is given.", "The remaining notes are on the crystal's structure and ground state.", "Its volume ends 6% smaller than in the measured structure from which it began. The calculation leaves out thermal and zero-point expansion.", "In our tests on crystals of molecules, so narrow a gap in r²SCAN+rVV10 was typically 25 to 40% narrower than HSE06's, which may itself be too narrow."]}, "run_times": {"this_property": ["r²SCAN single point, 2 runs (64 atoms): 9 s (18 k-points) and 14 s (72 k-points) on 16 vCPUs (AMD EPYC).", "r²SCAN single point with band energies, 3 runs (64 atoms, 18 k-points): from 14 s (bands at 53 k-points) to 60 s (bands at 110 k-points) on 16 vCPUs, summing to 90 s.", "r²SCAN+SOC single point with band energies (64 atoms, 18 k-points, with a search for the band edges over many further k-points): 25 s on 16 vCPUs (AMD EPYC).", "Together these used 37 vCPU-minutes."]}}